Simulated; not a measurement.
{"formula": "Zr6FeSb2", "space_group": "P-62m", "property": "a calculation that gave no result", "of": {"calculation": "a random alloy's supercell", "settings": {"element": "Fe", "by": "Pt", "share": 0.5}}, "method": {"name": "a random alloy's supercell, for the crystal as relaxed in r²SCAN", "program": "dft"}, "notes": ["The remaining notes are on the crystal's structure and ground state.", "r²SCAN can give a metal moments that are too large, or that the real one lacks, and can choose the wrong order."], "structure": {"cell": {"a": 7.773, "c": 3.699}, "sites": [["Zr", "3f", 0.4039, 0, 0], ["Zr", "3g", 0.7605, 0, 0.5], ["Fe", "1a", 0, 0, 0], ["Sb", "2d", "1/3", "2/3", 0.5]], "relaxed_in": "r²SCAN", "starting_structure": "a calculated one from the Materials Project"}, "ground_state": {"method": "r²SCAN", "program": "dft", "energy_above_hull_meV_per_atom": 0, "magnetic_order": "antiferromagnetic"}, "notes_on_the_results": {"notes": ["It was stopped before it finished."]}, "run_times": {"this_calculation": ["The learned potential PET-MAD, first guess at the structure, which DFT may not use (9 atoms): 11 s on 4 vCPUs (Intel Xeon).", "r²SCAN single point, 5 runs (9 atoms): from 9 s (275 k-points, light settings) to 19 s (637 k-points) on 4 vCPUs (AMD EPYC), summing to 75 s.", "r²SCAN relaxation (9 atoms, 250 k-points, 6 steps): 25 s on 4 vCPUs (AMD EPYC).", "r²SCAN single point with band energies (9 atoms, 275 k-points, bands at 132 k-points): 14 s on 16 vCPUs (AMD EPYC).", "The learned potential PET-OMat, relaxations of the shaken end members, with the choice of their supercell (108 atoms): 35 s on 4 vCPUs (Intel Xeon).", "icet and the learned potential PET-OMat, search for a special quasirandom structure, and its relaxation to start DFT from (108 atoms): 41 s on 4 vCPUs (Intel Xeon).", "r²SCAN relaxation, with its SCF unconverged, 2 runs (108 atoms, 3×3×3 k-mesh, spin-polarised): 2.4 to 8.4 h each on 32 vCPUs (AMD EPYC).", "r²SCAN relaxation, out of memory (108 atoms, 3×3×3 k-mesh, spin-polarised): 16 s on 32 vCPUs (Intel Xeon).", "Together these used 348 vCPU-hours."]}}